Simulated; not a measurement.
{"formula": "Ba2Pd4InGe", "space_group": "P-3m1", "property": "Bader charges", "method": {"name": "r²SCAN, with Bader's analysis of the density", "program": "our DFT code", "known_error": "In our tests on over 100 crystals, our DFT code's and VASP's mean charges of an element differed by 0.01 e in the median, and by about 0.3 e at most, in perchlorates, where our DFT code's match a calculation with all the electrons."}, "notes": ["Sites are numbered by element in the order of the structure's list, and are given only where an element's atoms differ by 0.05 e or more.", "A Bader charge is not an oxidation state: in a salt it's usually smaller, and in an alloy it also counts how the atoms share the space.", "Our own script averages the atoms' charges, and gives any maximum of the density on a bond between two like atoms of a non-metal or metalloid to those atoms.", "Electrons between the atoms, as in an electride, count as an atom's unless the density has a maximum there."], "values": {"mean_charges_e": {"Ba": 1.29, "Pd": -0.67, "In": 0.3, "Ge": -0.17}, "charges_of_unlike_sites_e": {"Pd1": -0.57, "Pd2": -0.78}, "mean_basin_volumes_Å3": {"Ba": 28.9, "Pd": 23.6, "In": 23.0, "Ge": 23.4}}, "structure": {"cell": {"a": 4.528, "c": 11.186}, "sites": [["Ba", "2d", "1/3", "2/3", 0.255], ["Pd", "2d", "1/3", "2/3", 0.5396], ["Pd", "2d", "1/3", "2/3", 0.9515], ["In", "1a", 0, 0, 0], ["Ge", "1b", 0, 0, 0.5]], "relaxed_in": "r²SCAN", "starting_structure": "a calculated one from the Open Quantum Materials Database"}, "ground_state": {"method": "r²SCAN", "program": "our DFT code", "energy_above_hull_meV_per_atom": 63, "magnetic_order": "none"}, "run_times": {"this_property": ["Our DFT code, r²SCAN single point with Bader charges (8 atoms, 605 k-points): 25 s on 4 vCPUs (AMD EPYC)."]}}